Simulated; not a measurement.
{"formula": "NaAgGaF6", "space_group": "P4_2nm", "property": "magnetic ground state among collinear orders", "method": {"name": "r²SCAN", "program": "dft", "known_error": "On insulators without a U in our tests, it told rightly whether a magnet has a net moment or is an antiferromagnet in 124 of 135, missed measured ordered moments by 0.4 μB on average, and gave an order to 9 of 22 that really have none. Its competing phases and elements may have used any of our builds. Put on one zero, their energies agreed within 0.13 meV per atom in nine of ten, but about one magnetic run in fifty ended in another state."}, "notes": ["The moments are spins alone, and a site's is that within a sphere whose radius is about 0.4 of its atom's shortest bond.", "A label such as F2 counts that element's sites, in the structure's order."], "caution": "Some of these results are doubtful; see the notes after them.", "structure": {"cell": {"a": 4.835, "c": 9.979}, "sites": [["Na", "2a", 0, 0, 0], ["Ag", "2a", 0, 0, 0.3273], ["Ga", "2a", 0, 0, 0.662], ["F", "4c", 0.1856, 0.1856, 0.5234], ["F", "4c", 0.1921, 0.1921, 0.8104], ["F", "4c", 0.2284, 0.2284, 0.166]], "relaxed_in": "r²SCAN", "starting_structure": "a calculated one from the Alexandria database"}, "values": {"magnetic_order": "antiferromagnetic", "kind_of_order_is_decided_in_this_method": true, "net_moment_μB_per_formula_unit": 0.0, "site_moments_μB": {"Ag": [0.6, -0.6], "F2": [0.1, -0.1], "F3": [0.03, -0.03]}, "list_of_orders": [{"order": "the ground state's order (spins opposed in half of the Ag–Ag pairs at 4.84 Å and half at 6.05 Å)", "energy_meV_per_magnetic_atom": -10.0}, {"order": "spins opposed in all of the Ag–Ag pairs at 4.84 Å and half at 6.05 Å", "energy_meV_per_magnetic_atom": -0.4}, {"order": "parallel spins", "energy_meV_per_magnetic_atom": 0}, {"order": "spins opposed in none of the Ag–Ag pairs at 4.84 Å and half at 6.05 Å", "energy_meV_per_magnetic_atom": 0.2}]}, "ground_state": {"method": "r²SCAN", "program": "dft", "energy_above_hull_meV_per_atom": 39}, "notes_on_the_results": {"notes": ["By their coarse meshes of k-points, the list's energies can be several meV off.", "Spins are opposed in half of the Ag–Ag pairs at 4.84 Å and in half at 6.05 Å. The spins form (100) layers 2.4 Å apart, two up and two down.", "This is the lowest state found from eight collinear starts. The list's distances and energies, per Ag, are from rougher runs with fewer k-points, on the structure relaxed from parallel spins. With the full k-points, and relaxed only where that promised a gain, this state lies 10.1 meV per Ag below parallel spins. Relaxing this order promised next to no gain, so its structure is the one to which the parallel start relaxed. The list leaves out further states, from +0.4 up.", "Without a U, the gap in r²SCAN of a compound with moments on an open d shell can be several times too narrow."]}}